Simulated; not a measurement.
{"formula": "Cs2K2B10O17", "space_group": "C2/c", "property": "spin–orbit splittings at the band edges", "method": {"name": "r²SCAN with spin–orbit coupling", "program": "dft", "known_error": "In our tests on 11 semiconductors with no atom heavier than tellurium, r²SCAN's split-off energies were typically 5% under the measured ones (in Carrier and Wei, arXiv:cond-mat/0403409), while its gaps are usually too narrow, and its spin splittings have had only one test against measurement (Sakano et al., arXiv:1205.3005)."}, "notes": ["The bands, and so the gap, were made self-consistent with spin–orbit coupling, with no atom moved.", "The crystal has an inversion, which with time reversal keeps every level twofold, so no band's spins are split.", "Coordinates of k are in the reciprocal axes of the conventional cell.", "The remaining notes are on the crystal's structure and ground state.", "The gap in r²SCAN is typically 20 to 30% too narrow, by our tests."], "values": {"r²SCAN_gap_without_the_coupling_eV": 5.26, "r²SCAN_gap_with_the_coupling_eV": 5.26, "valence_top_at": "zone-boundary point k = (1, 0, 0)", "conduction_bottom_at": "Γ", "valence_spin_splitting_meV": 0, "valence_spin_splitting_coefficient_α_eV_Å": 0, "conduction_spin_splitting_meV": 0, "conduction_spin_splitting_coefficient_α_eV_Å": 0}, "structure": {"cell": {"a": 22.741, "b": 6.627, "c": 11.321, "beta": 103}, "sites": [["Cs", "8f", 0.058, 0.1916, 0.0954], ["K", "8f", 0.2292, 0.0801, 0.1728], ["B", "8f", 0.0519, 0.3189, 0.7342], ["B", "8f", 0.1362, 0.3171, 0.6294], ["B", "8f", 0.1458, 0.1513, 0.8377], ["B", "8f", 0.1525, 0.2084, 0.4262], ["B", "8f", 0.1681, 0.4422, 0.9855], ["O", "4e", 0, 0.5853, 0.25], ["O", "8f", 0.0731, 0.366, 0.6347], ["O", "8f", 0.0794, 0.1837, 0.8193], ["O", "8f", 0.1343, 0.168, 0.5297], ["O", "8f", 0.1584, 0.0677, 0.343], ["O", "8f", 0.1643, 0.491, 0.1006], ["O", "8f", 0.1666, 0.4066, 0.3997], ["O", "8f", 0.1694, 0.2337, 0.7406], ["O", "8f", 0.1743, 0.2454, 0.9563]], "relaxed_in": "r²SCAN", "starting_structure": "a measured one from the Crystallography Open Database"}, "ground_state": {"method": "r²SCAN", "program": "dft", "energy_above_hull_meV_per_atom": 1, "magnetic_order": "none"}, "notes_on_the_results": {"notes": ["Without the coupling, neither edge is a threefold level that lies clear of the other bands, so no split-off energy is given."]}, "run_times": {"this_property": ["r²SCAN+SOC single point with band energies (62 atoms, 12 k-points, with a search for the band edges over many further k-points): 66 s on 16 vCPUs (AMD EPYC)."]}}